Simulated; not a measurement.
{"formula": "La4Co2Zn3", "space_group": "P2/m", "property": "relaxed structure and formation energy", "method": {"name": "r²SCAN", "program": "dft", "known_error": "On magnetic metals in our tests, it missed measured formation enthalpies by 0.08 eV per atom and volumes by 2% on average. Its competing phases and elements may have used any of our builds. Put on one zero, their energies agreed within 0.13 meV per atom in nine of ten, but about one magnetic run in fifty ended in another state."}, "notes": ["A learned potential took the relaxation's first steps, and DFT finished it. No distortion of lower symmetry was looked for, except any that an order of spins or orbitals brings, so the crystal may be unstable against one.", "The hull is built from a list of measured and predicted phases of these elements, in the same method. Most of those were relaxed by a learned potential and then loosely by DFT, which in a few left the potential's cell as it was.", "In our tests the cohesive energies of 22 transition metals missed by 0.4 eV per atom on average, and a compound carries its elements' errors in proportion.", "The states at the Fermi level are averaged over about 0.1 eV.", "A label such as La1 counts that element's sites, in the structure's order.", "The formation energy is relative to double hcp La, ferromagnetic fcc Co (lower in r²SCAN than its usual form) and hcp Zn.", "Our list of phases has no other structure of this formula, so none was compared.", "r²SCAN puts the magnetic metals Cr, Fe and Co too low in energy beside many of their compounds, so one that has been made can seem unstable, most of all where that element is among its competing phases. In our tests, the formation energies of CoSb, Co₂P, Zr₂Co, HfCo₂, FeGe, FeSi and Cr₃Si lay about 0.1 to 0.2 eV per atom above measured ones, but those of Pt's alloys with Cr or Fe (CrPt₃, FePt, FePt₃ and Fe₃Pt) lay about as far below.", "r²SCAN can give a metal moments that are too large, or that the real one lacks, and can choose the wrong order."], "caution": "Some of these results are doubtful; see the notes after them.", "structure": {"cell": {"a": 7.29, "b": 3.762, "c": 7.99, "beta": 104.7}, "sites": [["La", "2m", 0.079, 0, 0.7115], ["La", "2m", 0.3821, 0, 0.2034], ["Co", "2n", 0.3466, 0.5, 0.8991], ["Zn", "1b", 0, 0.5, 0], ["Zn", "2n", 0.3201, 0.5, 0.5274]], "relaxed_in": "r²SCAN", "before_relaxation": {"source": "a calculated one, made by putting other elements into a structure from the Materials Project or the Crystallography Open Database and relaxing it with the learned potential PET-OMat", "space_group": "P2/m", "cell": {"a": 7.267, "b": 3.836, "c": 7.999, "beta": 106.74}, "sites": [["La", "2m", 0.0906, 0, 0.7228], ["La", "2m", 0.3865, 0, 0.1998], ["Co", "2n", 0.3539, 0.5, 0.8794], ["Zn", "1b", 0, 0.5, 0], ["Zn", "2n", 0.3154, 0.5, 0.5255]]}}, "values": {"formation_energy_eV_per_atom": -0.178, "energy_above_hull_meV_per_atom": 60, "cohesive_energy_eV_per_atom": 3.47, "band_gap_eV": 0.0, "states_at_fermi_level_per_eV_per_atom": 0.72, "unenhanced_sommerfeld_coefficient_mJ_per_K2_per_mol_of_atoms": 1.7, "density_g_per_cm3": 6.81, "volume_Å3_per_atom": 23.55, "magnetic_order": "antiferromagnetic", "kind_of_order_is_decided_in_this_method": false, "net_moment_μB_per_formula_unit": 0.0, "dimensions_of_bonding": 3, "is_polar": false, "nearest_neighbours_Å": {"Co–Co": 2.4, "Zn–Zn": 2.77, "Co–Zn": 2.84, "La–Co": 2.85}, "neighbours": {"La1": "2 Co at 2.85 Å (83° apart), 6 Zn (2 at 3.14, 2 at 3.18 and 2 at 3.58 Å) and 5 La at 3.28 to 3.81 Å", "La2": "4 Co (2 at 2.99 and 2 at 3.03 Å), 6 Zn (2 at 3.24, 2 at 3.32 and 2 at 3.41 Å) and 4 La (1 at 3.59, 2 at 3.76 and 1 at 3.81 Å)", "Co": "1 Co at 2.40 Å, 2 Zn at 2.84 and 2.93 Å and 6 La (2 at 2.85, 2 at 2.99 and 2 at 3.03 Å)", "Zn1": "2 Co at 2.84 Å (180° apart) and 8 La (4 at 3.14 and 4 at 3.41 Å)", "Zn2": "1 Zn at 2.77 Å, 1 Co at 2.93 Å and 8 La at 3.18 to 3.58 Å"}, "lowest_mixture_of_other_formulas": [{"formula": "LaCo", "space_group": "P6_3/mmc", "share_of_atoms": 0.444, "formation_energy_eV_per_atom": -0.07, "structure_is_from": "our own calculations"}, {"formula": "LaZn2", "space_group": "Imma", "share_of_atoms": 0.333, "formation_energy_eV_per_atom": -0.4, "structure_is_from": "the Materials Project"}, {"formula": "LaZn", "space_group": "Pm-3m", "share_of_atoms": 0.222, "formation_energy_eV_per_atom": -0.329, "structure_is_from": "the Materials Project"}], "energy_above_that_mixture_meV_per_atom": 60}, "notes_on_the_results": {"notes": ["The magnetic order is undecided, since the lowest states are too close to rank with confidence."]}, "run_times": {"relaxation_and_ground_state": ["The learned potential PET-OMat, first guess at the structure, which DFT may not use (9 atoms): 10 s on 4 vCPUs (AMD EPYC).", "r²SCAN single point, 2 runs (9 atoms): 15 s (160 k-points, light settings) and 19 s (48 k-points, spin-polarised) on 4 vCPUs (AMD EPYC).", "r²SCAN single point, 24 runs (spin-polarised): from 10 s (9 atoms, 160 k-points, light settings) to 63 s (18 atoms, 240 k-points) on 16 vCPUs (AMD EPYC), summing to 7.8 min.", "r²SCAN relaxation, 3 runs (spin-polarised): from 43 s (9 atoms, 192 k-points, 9 steps) to 57 s (18 atoms, 90 k-points, 7 steps) on 16 vCPUs (AMD EPYC), summing to 2.6 min.", "r²SCAN single point with band energies (18 atoms, 240 k-points, bands at 176 k-points, spin-polarised): 2.3 min on 16 vCPUs (AMD EPYC).", "Together these used 3.4 vCPU-hours."]}}